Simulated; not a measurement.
{"formula": "YCuSe2", "space_group": "P2/m", "property": "point defect", "of": {"defect": "Cu on Y's site", "site": ["Y", "1a", 0, 0, 0]}, "method": {"name": "r²SCAN supercell at one k-point, searched from several starting structures in PBEsol, corrected for its size, and set against HSE06's band edges", "program": "VASP 6.6.1, with our DFT code for the band edges and the permittivity, and pydefect 0.10.1 for the correction"}, "notes": ["The remaining notes are on the crystal's structure and ground state.", "r²SCAN puts Cu's and Ag's filled d levels too high, so such a compound's gap is typically 0.6 to 1.1 eV too narrow, and can close."], "caution": "Some of these results are doubtful; see the notes after them.", "structure": {"cell": {"a": 6.448, "b": 4.07, "c": 7.048, "beta": 91.22}, "sites": [["Y", "1a", 0, 0, 0], ["Y", "1f", 0, 0.5, 0.5], ["Cu", "2m", 0.3663, 0, 0.3397], ["Se", "2m", 0.2532, 0, 0.6718], ["Se", "2n", 0.2557, 0.5, 0.1711]], "relaxed_in": "r²SCAN", "starting_structure": "a calculated one from the Alexandria database"}, "values": {"host_band_gap_eV": 1.61, "stable_charges": [0, -1, -2], "further_charges_may_be_stable": true, "transition_levels": [{"charges": "0/-1", "above_valence_band_eV": 0.1, "below_conduction_band_eV": 1.51, "kind": "probably a shallow acceptor"}, {"charges": "-1/-2", "above_valence_band_eV": 0.29, "below_conduction_band_eV": 1.32}], "formation_energy_with_fermi_level_at_valence_band_top_eV": {"0": 1.88, "-1": 1.97, "-2": 2.26}, "formation_energy_with_fermi_level_in_mid_gap_eV": 0.66, "growth_for_these_energies": {"favours_the_defect": "most", "chemical_potentials_from_elements_at_0_K_eV": {"Cu": 0.0, "Y": -4.78}, "in_equilibrium_with": ["the phases into which the crystal would decompose, in its place", "elemental Cu", "solid Cu₃Se₂ from the Materials Project", "solid Y₂Se₃ from the Materials Project"]}, "unpaired_electrons": {"0": 0, "-1": 1, "-2": 0}}, "ground_state": {"method": "r²SCAN", "program": "our DFT code", "energy_above_hull_meV_per_atom": 7, "magnetic_order": "none"}, "notes_on_the_results": {"notes": ["Charges from 0 to −4 were calculated, in a supercell of 48 atoms whose images lie 9.5 Å apart. There, at one mean-value k-point, away from Γ, VASP relaxed 17 defect structures with PBEsol, and then, with r²SCAN, the best at each charge that the defect held. A relaxation stops, often at its first step in the second functional, once it is predicted to gain under 4 meV more in the first or 8 meV in the second, and that gain is counted. One that runs out of steps may have up to 50 meV left. The size correction (after Kumagai and Oba) uses a static permittivity of 11.6 to 17.1 by axis. Of two sites it is on the one that is lowest at a charge of −2, by 0.64 eV in PBEsol. Its other charges were started only there, and on another site its levels may differ.", "Aligned by the mean electrostatic potential, HSE06's valence-band top lies 0.48 eV below r²SCAN's, and its conduction-band bottom 0.07 eV above r²SCAN's, whose gap is 1.05 eV with the supercell's settings. Unless it is said below, a deep level stays put while those edges move, so its depth changes by that edge's shift.", "At a charge of 0 and −1 the hole has a wide orbital made of the band's own states, so that hole's energy is counted from the valence-band top, and moves with it from r²SCAN to HSE06.", "At a charge of −2, it has 3 Se at 2.36 to 2.40 Å, where Y had 6 Se at 2.87 Å and 2 Cu at 3.33 Å (of which 2 Cu are now 3.63 to 3.78 Å away and 3 Se are now 3.96 to 4.03 Å away), and lies 1.6 Å off the site. At a charge of −1, with one unpaired electron, it has 3 Se at 2.34 to 2.41 Å, where Y had 6 Se at 2.87 Å and 2 Cu at 3.33 Å (of which 2 Cu are now 3.69 to 3.78 Å away and 3 Se are now 3.98 to 4.09 Å away), and lies 1.6 Å off the site. At a charge of 0, it has 3 Se at 2.32 to 2.43 Å, where Y had 6 Se at 2.87 Å and 2 Cu at 3.33 Å (of which 2 Cu are now 3.71 Å away and 3 Se are now 3.92 to 4.07 Å away), and lies 1.6 Å off the site.", "These energies put the crystal 7 meV per atom above its competing phases of other formulas, which is within the functional's error, so it is taken as level with them, which narrows the chemical potentials' range or fixes them.", "The following capture's numbers are only for information, and aren't settled, since a carrier has a wide orbital, which so small a cell confines. At a charge of −1 the defect can capture an electron from the conduction-band bottom, which frees 1.32 eV. The atoms then move, by 1.3 amu^½ Å in mass-weighted distance, and give 0.13 eV to phonons, so the emission peaks at 1.18 eV. Of that relaxation, 0.09 eV is the correction for the cell's size, mostly for the ions' polarisation beyond it. The motion and its forces are only those within the cell. They relax too little within the cell for the phonons' energy to be told from noise, but by a classical estimate the band is 0.20 eV wide at half its height at 300 K. As it came, that energy is 20 meV, for a Huang–Rhys factor of 6.8, which is only for information. The two states' parabolas cross 2.6 eV up, which is the classical barrier to capture without light. Any error in HSE06's gap passes into these energies.", "Where Cu has a partly filled d or f shell, its levels are less sure, since r²SCAN misplaces such a shell. No run was made at a positive charge, since the search stops where PBEsol shows no level of the defect's own for more holes, so such a state isn't ruled out.", "With the Fermi level less than 0.48 eV below the conduction-band bottom its energy is below zero, so it would form until it had pushed the Fermi level back.", "The level (0/−1) is probably shallow, since nearly all of its depth is the correction for the cell's size. The charge −1 is stable by only 0.10 eV, which is within this method's error, so it may not be stable at all. Each charge's spin was chosen at a k-point that splits degenerate levels, and in PBEsol unless another came close there, so a higher one may be the true one. Only the nearest neighbours are listed, so longer bonds may be left out.", "Another form of this crystal is 4 meV per atom lower, so this one may be unstable to a distortion that this supercell can't hold."], "on_the_method": {"known_error": "This sort of defect wasn't checked systematically, but donors' levels deeper than 0.1 eV were 0.4 eV from measured ones on average, and anion vacancies' 0.6 eV; formation energies were 0.5 eV off for Schottky and Frenkel pairs, nearly all in halides, and a like calculation of neutral oxygen vacancies was 0.8 eV off."}}, "run_times": {"this_property": ["Our DFT code, r²SCAN single point (8 atoms, 48 k-points): 9 s on 4 vCPUs (Intel Xeon).", "Our DFT code, HSE06 single point with band energies (8 atoms, 105 k-points, bands at 3 k-points): 3.4 min on 16 vCPUs (Intel Xeon).", "Our DFT code, r²SCAN single point with band energies (8 atoms, 96 k-points, bands at 4 k-points): 24 s on 4 vCPUs (Intel Xeon).", "Our DFT code, r²SCAN DFPT Γ-point phonons, permittivity and Born charges with their ground state (8 atoms, 128 k-points, 432-point k-mesh for the density and further k-points of its own for the field's response): 4.1 min on 16 vCPUs (Intel Xeon).", "pydefect, finite-size charge corrections, 17 runs: 2 to 4 s each on 4 vCPUs (AMD EPYC), summing to 44 s.", "Its runs, timed or not, include those on the perfect crystal, and any on an element, but not those behind its hull of competing phases."]}}